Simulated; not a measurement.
{"formula": "GdMn2O5", "space_group": "Pbam", "property": "band gap and magnetic moments under pressure", "method": {"name": "r²SCAN+U (U = 1.7 eV on Mn), from cells of slightly less and more volume with the shape and atoms relaxed, at 0 K", "program": "dft", "known_error": "In our tests of r²SCAN on nine mostly stiff crystals without moments, the gap's dE/d ln V was on average 1.0 eV from the measured one and its dE/dP 7 meV per GPa, though a soft crystal's error per GPa can be many times that, and those tests say nothing of a magnet's slopes."}, "notes": ["The remaining notes are on the crystal's structure and ground state.", "In our tests on oxides, the gap in r²SCAN with a U missed measured ones by 0.5 eV on average, and was about as often too wide as too narrow.", "r²SCAN+U can choose the wrong magnetic order, or give one to a crystal that really has none."], "caution": "Some of these results are doubtful; see the notes after them.", "values": {"gap_slope_with_pressure_meV_per_GPa": 5.3, "gap_slope_with_log_volume_eV": -0.88, "least_direct_gap_slope_with_log_volume_eV": -0.83, "log_moment_slope_with_log_volume": 0.16, "hydrostatic_bulk_modulus_GPa": 167}, "structure": {"cell": {"a": 7.352, "b": 8.552, "c": 5.701}, "sites": [["Gd", "4g", 0.1388, 0.3281, 0], ["Mn", "4e", 0, 0, 0.2558], ["Mn", "4h", 0.0881, 0.6501, 0.5], ["O", "4f", 0, 0.5, 0.2741], ["O", "4g", 0.1605, 0.0542, 0], ["O", "4h", 0.1513, 0.0657, 0.5], ["O", "8i", 0.1029, 0.7943, 0.2454]], "relaxed_in": "r²SCAN+U (U = 1.7 eV on Mn)", "starting_structure": "a measured one from the Crystallography Open Database"}, "ground_state": {"method": "r²SCAN+U", "program": "dft", "energy_above_hull_meV_per_atom": 0, "band_gap_eV": 1.78, "magnetic_order": "antiferromagnetic"}, "notes_on_the_results": {"notes": ["With 2% less and more volume (steps of 0.02 in ln V), and the shape and atoms relaxed, in the same magnetic order, the pressure changes by +3.47 and −3.21 GPa, which is a bulk modulus of 167 GPa. Each 1% of volume changes a by 0.57%, b by 0.22% and c by 0.22%.", "The r²SCAN+U gap changes by +18 meV when squeezed and by −17 meV when stretched, so dE/d ln V is −0.88 eV and dE/dP is 5.3 meV per GPa.", "The least direct gap changes by +17 meV when squeezed and by −16 meV when stretched, so its dE/d ln V is −0.83 eV and its dE/dP is 5.0 meV per GPa.", "The integral of the spin density's size, which is 1.80 μB per atom, changes by −0.32% when squeezed and by +0.33% when stretched, so d ln m/d ln V is 0.16.", "A slope of under 1 eV in the volume is within the method's error, so even its sign is unsure."]}, "run_times": {"this_property": ["r²SCAN+U relaxation in a fixed cell, 6 runs (64 atoms, 60 k-points, spin-polarised): from 4.7 min (2 steps) to 13 min (5 steps) on 16 vCPUs (Intel Xeon), summing to 53 min.", "r²SCAN+U single point with band energies, 3 runs (64 atoms, 60 k-points, spin-polarised): from 3.0 min (bands at 28 k-points) to 6.3 min (bands at 35 k-points) on 16 vCPUs (Intel Xeon), summing to 14 min.", "Together these used 18 vCPU-hours."]}}